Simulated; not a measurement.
{"step": "SiClCH3* → SiCH3* + Cl*", "face": "Ni(111)", "about": "Part of a network of reactions for the thermal atomic layer deposition of Ni on itself. The slab was cut from the crystal at rev-vdW-DF2's lattice (a = 3.497 Å), and is 6.1 Å thick, with its lowest 50% of atoms held. It's a magnet in rev-vdW-DF2, with up to 0.7 μB on an atom, and the learned potentials that proposed its structures take no spin. In rev-vdW-DF2's tests of this slab with Cl, CO and an adatom, a finer k-mesh than the energies' moved an energy of adsorption by up to 0.01 eV (0.8%), a wider cell (where the site was the same) by 0.007 eV (0.4%), and more held layers by 0.01 eV (0.6%), where the percentages are of those energies' mean size. r²SCAN+rVV10 makes the clean slab a stronger magnet than rev-vdW-DF2 does (0.81 μB an atom against 0.65), and can stand apart on it: counted from CH₄ and H₂, it puts a C atom 0.48 eV higher, against at most 0.13 on the pure metals without spin.", "method": "Plane-wave PAW DFT in our DFT code. rev-vdW-DF2 made the structures and vibrations, from starts that learned potentials proposed, and r²SCAN+rVV10, optB88-vdW and RPBE are single points on those structures. optB88-vdW is close kin to rev-vdW-DF2, so their agreement shows little, and RPBE has no dispersion, so it binds large fragments too weakly. A star marks what is adsorbed. Each fragment is alone in its cell on a clean face, where a film that grows is crowded and rough. Energies are electronic, with no zero-point energy unless they say so. The slab is Ni64, with its lowest 32 atoms held, in a cell of 0.85 nm² by 22.5 Å, with a dipole correction. Its k-mesh is 2×2 shifted for structures and 3×3 shifted for energies, which are extrapolated from a Gaussian smearing of 0.2 eV. Each energy had a search for lower electronic states. rev-vdW-DF2's also tested for a magnet, and the other methods have spin only where it found one. Wavenumbers are with the slab held still, so by the reduced mass the stretch of a bond to one of its atoms is too low, by up to about half where that atom is much the lighter. Reactants and products are each at their lowest found, and apart, from runs that aren't among those timed here. Atoms count as bonded within 1.22 times the sum of their covalent radii plus 0.1 Å, and hollows of different stacking aren't told apart.", "search": "The learned potential PET-MAD began 18 scans and 40 guesses with the bonds half made, and refined the lowest, which it also tried at 24 other places. Another learned potential climbed from 32 copies of the lowest tops. DFT tried 4 of the lowest paths, and a lower one may exist. Moves between sites and conformers are taken to be faster than the step. One calculator jumped between all these structures, which is the likely cause of any warning on its trajectory's energy.", "known_errors": ["Against 15 barriers of small molecules on Ru, Rh, Ir and NiAl, derived from measurements (three are those of functionals that match molecular beams, one of them RPBE), the mean absolute error was 0.41 eV (46% of the mean size) in rev-vdW-DF2, 0.50 (55%) in r²SCAN+rVV10, 0.35 (39%) in optB88-vdW and 0.16 (18%) in RPBE. On average rev-vdW-DF2 put the 7 from the gas 0.56 eV (77%) too low, the 5 splittings on the surface 0.29 eV (31%) too low and the 3 recombinations 0.28 eV (22%) too high. In rev-vdW-DF2, 29 differences between them of over 0.2 eV (0.87 on average) were 58% off, and 86% had the right sign. So rev-vdW-DF2 missed our pass mark (0.2 eV and 25%, with differences under 50% off and 85% right in sign). RPBE met it. Trends between faces are barely tested. No measured case had a halogen, a precursor or a large ligand, or was on Mo or a silicide.", "A random 162 steps were searched again on PET-MAD alone, about three times as hard and from another seed. In rev-vdW-DF2 its top was over 0.1 eV lower (about 14% of a typical barrier) in 24, and that much higher in 11. Only 10 of the lower ones were converged saddles that lead to the products, and those were at most 0.5 eV lower.", "As a test of the program alone, VASP made r²SCAN+rVV10 single points on the same structures for 1099 steps of smaller fragments without spin. Its barriers differed from our DFT code's by a mean 0.004 eV (0.6% of their mean size), and by at most 0.03."], "outcome": "The top is a saddle that was converged on DFT's forces, with a negative curvature along its mode. DFT relaxations from its two sides gave the structures before and after it. Those could stop at 0.05 eV/Å, so either may be a shelf and no true minimum.", "top_above_the_reactants_eV": {"rev-vdW-DF2": 0.1, "r²SCAN+rVV10": 0.13, "optB88-vdW": 0.11, "RPBE": 0.17, "range": "0.07 eV, 55% of their mean size (0.03 eV without RPBE)"}, "reaction_energy_eV": {"rev-vdW-DF2": -0.5, "r²SCAN+rVV10": -0.59, "optB88-vdW": -0.44, "RPBE": -0.35, "range": "0.24 eV, 51% of their mean size (0.15 eV without RPBE)", "signs": "agree"}, "rates": {"about": "By transition-state theory, at kT/h over the highest in free energy of the top and the two sides, with no tunnelling, diffusion or count of equivalent paths. Where two fragments meet, a constant is per site, and is to be multiplied by both coverages. The adsorbate's atoms vibrate harmonically on a rigid slab, with imaginary modes and those under 50 cm⁻¹ raised to that, which understates the entropy of what is loosely bound.", "°C": [200, 300, 400], "forward": {"rev-vdW-DF2_zero_point_change_to_the_top_eV": -0.01, "rev-vdW-DF2_prefactor_over_the_top_at_300_°C_per_s": "2.7e+12", "log10_rate_constant_per_s": {"rev-vdW-DF2": [11.5, 11.7, 11.8], "r²SCAN+rVV10": [11.2, 11.4, 11.6], "optB88-vdW": [11.4, 11.6, 11.7], "RPBE": [10.7, 11.0, 11.3], "range": [0.8, 0.7, 0.5], "range_without_RPBE": [0.3, 0.3, 0.2]}}, "backward": {"rev-vdW-DF2_zero_point_change_to_the_top_eV": -0.01, "rev-vdW-DF2_prefactor_over_the_top_at_300_°C_per_s": "4.5e+12", "log10_rate_constant_per_s": {"rev-vdW-DF2": [6.4, 7.5, 8.3], "r²SCAN+rVV10": [5.1, 6.4, 7.4], "optB88-vdW": [6.9, 7.9, 8.6], "RPBE": [7.2, 8.1, 8.8], "range": [2.1, 1.7, 1.4], "range_without_RPBE": [1.8, 1.5, 1.2]}}}, "in_rev-vdW-DF2": {"apart": {"SiClCH3*": "Si to 4 Ni; Cl to 1 Ni", "SiCH3*": "Si to 3 Ni", "Cl*": "Cl to 3 Ni"}, "along_the_path": {"before": {"eV_against_the_top_on_the_structures_mesh": -0.08, "parting_Si5–Cl6_Å": 2.22, "bonded": "Si to 4 Ni; Cl to 1 Ni"}, "top": {"eV_against_the_top_on_the_structures_mesh": 0.0, "parting_Si5–Cl6_Å": 2.57, "bonded": "Si to 3 Ni; Cl to 1 Ni"}, "after": {"eV_against_the_top_on_the_structures_mesh": -0.54, "parting_Si5–Cl6_Å": 3.9, "bonded": "Si to 3 Ni; Cl to 3 Ni"}}, "at_the_top": {"bonds_to_the_slab_Å": {"Si5–Ni(s)": [2.18, 2.23, 2.28], "Cl6–Ni(s)": [2.27]}, "own_bonds_Å": {"C1–H2": 1.1, "C1–H3": 1.1, "C1–H4": 1.1, "C1–Si5": 1.87, "Si5–Cl6": 2.57}, "bader_charge_e": 0.25, "bader_charges_e": {"C1": -0.73, "H2": 0.04, "H3": 0.04, "H4": 0.05, "Si5": 1.38, "Cl6": -0.53}, "work_function_eV": {"clean": 5.33, "with_it": 4.76}, "d_band_centre_of_the_bonded_atoms_when_clean_eV": -1.46, "moment_of_the_cell_μB": {"clean": 41.45, "with_it": 40.17}, "largest_move_of_a_slab_atom_Å": 0.1, "wavenumbers_cm-1": "84i 51 83 101 123 155 201 217 290 709 716 752 1210 1385 1388 2946 3032 3037", "structure_Å": "C1 0.00 0.00 3.50; H2 0.58 -0.81 3.96; H3 -1.07 -0.22 3.58; H4 0.22 0.94 4.02; Si5 0.45 0.14 1.69; Cl6 2.89 0.72 2.24; Ni(s) 1.60 -0.72 -0.01; Ni(s) 0.34 1.53 0.01; Ni(s) -0.89 -0.68 0.04; Ni(s) 2.84 1.48 0.10"}}, "run_times": ["a search for a fragment's poses with the learned potential PET-MAD (70 atoms): 609 s on 16 vCPUs (Intel Xeon).", "a search for a step's saddles with the learned potential PET-MAD (70 atoms): 395 s on 16 vCPUs (AMD EPYC).", "rev-vdW-DF2 search for a saddle and its ends in our DFT code, with the learned potential PET-MAD choosing the steps, 2 runs (70 atoms): 606 to 969 s each on 16 vCPUs (AMD EPYC).", "rev-vdW-DF2 relaxation of a slab in our DFT code (64 atoms): 78 s on 16 vCPUs (AMD EPYC).", "rev-vdW-DF2 single point on a slab in our DFT code, with a search for lower electronic states, 3 runs (64 to 70 atoms): 130 to 168 s each on 16 vCPUs (AMD EPYC, Intel Xeon).", "r²SCAN+rVV10 single point on a slab in our DFT code, with a search for lower electronic states, 2 runs (64 to 70 atoms): 550 to 888 s each on 16 vCPUs (Intel Xeon).", "optB88-vdW single point on a slab in our DFT code, with a search for lower electronic states, 2 runs (64 to 70 atoms): 158 to 253 s each on 16 vCPUs (AMD EPYC, Intel Xeon).", "RPBE single point on a slab in our DFT code, with a search for lower electronic states, 2 runs (64 to 70 atoms): 193 to 316 s each on 16 vCPUs (Intel Xeon).", "searches for saddles and their ends with a learned potential, and not DFT (70 atoms): 16 s on one shared H100.", "rev-vdW-DF2 force constants of an adsorbate by finite differences in our DFT code (70 atoms): 1,550 s on 16 vCPUs (Intel Xeon)."]}